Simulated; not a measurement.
{"formula": "LaBiCu2O2S2", "space_group": "P4mm", "property": "point defect", "of": {"defect": "Bi vacancy"}, "method": {"name": "r²SCAN supercell at one k-point, searched from several starting structures in PBEsol, corrected for its size, and set against HSE06's band edges", "program": "VASP 6.6.1, with our DFT code for the band edges and the permittivity, and pydefect 0.10.1 for the correction"}, "notes": ["Charges from +1 to −3 were calculated, in a supercell of 64 atoms whose images lie 11.1 Å apart. There, at one mean-value k-point, away from Γ, VASP relaxed 18 defect structures with PBEsol, and then, with r²SCAN, the best at each charge that the defect held. A relaxation stops, often at its first step in the second functional, once it is predicted to gain under 4 meV more in the first or 8 meV in the second, and that gain is counted. One that runs out of steps may have up to 50 meV left. The size correction (after Kumagai and Oba) uses a static permittivity of 22 to 44 by axis.", "O₂ is taken as no richer than at 1000 K and 1 bar, and all else is at 0 K.", "The remaining notes are on the crystal's structure and ground state.", "r²SCAN binds monovalent Cu in oxides too weakly against divalent Cu and the metal, by about 0.1 eV for each Cu atom in our test against measurement. So it makes Cu₂O unstable against CuO and Cu, though the real one is stable.", "The ground state's two gaps alone don't show whether spin–orbit coupling has inverted the bands.", "r²SCAN puts Cu's and Ag's filled d levels too high, so such a compound's gap is typically 0.6 to 1.1 eV too narrow, and can close.", "With spin–orbit coupling a gap in r²SCAN is usually too narrow, unless the bands are inverted, so it needn't be nearer the real one than the gap without."], "caution": "Some of these results are doubtful; see the notes after them.", "structure": {"cell": {"a": 3.924, "c": 8.579}, "sites": [["La", "1a", 0, 0, 0], ["Bi", "1b", 0.5, 0.5, 0.2965], ["Cu", "2c", 0.5, 0, 0.6567], ["O", "2c", 0.5, 0, 0.1614], ["S", "1a", 0, 0, 0.5071], ["S", "1b", 0.5, 0.5, 0.8286]], "relaxed_in": "r²SCAN", "starting_structure": "a calculated one from the Open Quantum Materials Database"}, "values": {"host_band_gap_eV": 1.42, "stable_charges": [-2, -3], "further_charges_may_be_stable": true, "transition_levels": [{"charges": "-2/-3", "above_valence_band_eV": null, "below_conduction_band_eV": null}], "formation_energy_with_fermi_level_at_valence_band_top_eV": {"-2": null, "-3": 4.52}, "formation_energy_with_fermi_level_in_mid_gap_eV": 2.39, "growth_for_these_energies": {"favours_the_defect": "most", "chemical_potentials_from_elements_at_0_K_eV": {"Bi": -0.07}, "in_equilibrium_with": ["elemental Cu", "solid BiCuOS from OQMD", "solid LaCuOS from the Materials Project", "solid BiCuS₂ from the Materials Project", "solid La₂O₂(SO₄) from the Materials Project"]}, "opposite_growth": {"chemical_potentials_from_elements_at_0_K_eV": {"Bi": 0.0}, "in_equilibrium_with": ["elemental Bi"], "adds_to_formation_energy_eV": 0.07}}, "ground_state": {"method": "r²SCAN", "program": "our DFT code", "energy_above_hull_meV_per_atom": 2, "magnetic_order": "none"}, "notes_on_the_results": {"notes": ["Aligned by the mean electrostatic potential, HSE06's valence-band top lies 0.66 eV below r²SCAN's, and its conduction-band bottom 0.01 eV above r²SCAN's, whose gap is 0.75 eV with the supercell's settings. These values leave out spin–orbit coupling, which narrows the ground state's gap by 0.22 eV. Unless it is said below, a deep level stays put while those edges move, so its depth changes by that edge's shift.", "The level (−2/−3) isn't settled: at a charge of −2, no state was found that holds its hole, but with a calculated band mass of 2.1 free-electron masses that would be bound too tightly for a hydrogen-like model. It isn't known whether the defect can turn positive.", "At a charge of −3, its 4 nearest O (at first 2.28 Å away) move about 0.25 Å outwards.", "These energies put the crystal 2 meV per atom above its competing phases of other formulas, which is within the functional's error, so it is taken as level with them, which narrows the chemical potentials' range or fixes them.", "At a charge of +1 at least one starting structure didn't settle, or rearranged the whole cell, and is left out. At a charge of −1 or above, the vacancy's holes can bond the anions around it in many ways. So further starting structures brought those anions together, or moved one towards the empty site. The most promising new structures, if any, were also relaxed in r²SCAN, and count where it finds them clearly lower. A still lower one isn't ruled out.", "These further numbers aren't settled. With a calculated band mass of 2.1 free-electron masses, a hydrogen-like model would bind the hole at a charge of −2 by roughly 0.21 eV, though it doesn't hold for so tight an orbit.", "Whether a charge more positive than −2 is stable isn't known, since that turns on an energy that this method can't give.", "These numbers aren't settled, and are only for information. With the Fermi level at the valence-band top, the formation energy came out at 8.47 eV at a charge of +1, 4.20 eV or less at 0, 4.22 eV or less at −1 and 4.32 eV or less at −2. A bound isn't a run's energy, but that of the next charge with a weakly bound carrier added.", "The size correction reaches 1.5 eV, so the energy at a charge of −3 is less sure."], "on_the_method": {"known_error": "This sort of defect wasn't checked systematically, but donors' levels deeper than 0.1 eV were 0.4 eV from measured ones on average, and anion vacancies' 0.6 eV; formation energies were 0.5 eV off for Schottky and Frenkel pairs, nearly all in halides, and a like calculation of neutral oxygen vacancies was 0.8 eV off."}}, "run_times": {"this_property": ["Our DFT code, r²SCAN single point, 2 runs (8 atoms): 11 s (64 k-points) and 16 s (294 k-points) on 4 vCPUs (Intel Xeon).", "Our DFT code, HSE06 single point (8 atoms, 128 k-points): 41 s on 16 vCPUs (Intel Xeon).", "Our DFT code, r²SCAN single point with band energies (8 atoms, 128 k-points, bands at 4 k-points): 11 s on 4 vCPUs (Intel Xeon).", "Our DFT code, r²SCAN DFPT Γ-point phonons, permittivity and Born charges with their ground state (8 atoms, 294 k-points, further k-points of its own for the field's response): 53 s on 16 vCPUs (AMD EPYC).", "pydefect, finite-size charge corrections, 17 runs: 2 to 3 s each on 4 vCPUs, summing to 39 s.", "Its runs, timed or not, include those on the perfect crystal, and any on an element, but not those behind its hull of competing phases."]}}